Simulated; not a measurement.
{"formula": "AgAlSiO4", "space_group": "I-4", "property": "Seebeck coefficient against doping and temperature", "of": {"carriers": "holes"}, "method": {"name": "Boltzmann equation at a constant relaxation time, on HSE06's bands with spin–orbit coupling, as our own script fitted them to its levels and r²SCAN's", "program": "The DFT code and BoltzTraP2 26.3.1", "known_error": "In our only tests with gaps over 1 eV in r²SCAN, on three oxides and TiCoSb, whose gaps reach 2.2 eV, it fell short of all 14 measured coefficients, typically by a third."}, "notes": ["BoltzTraP2 interpolated the bands from 156 k-points that symmetry leaves distinct, and misses further points near the edges by about 1 meV.", "Each mass is that of one parabolic band with as many holes and the same conductivity or Seebeck coefficient.", "The values without an axis are for grains of all orientations side by side.", "While one sign of carrier conducts, the coefficient depends on how the relaxation time changes with energy, and not on its length. The second set of values has scattering in proportion to the density of states, which in doped crystals missed measurements by more, nearly always falling short, and sometimes had the wrong sign.", "Doping only moves the Fermi level in the static crystal's bands, which is crude at 10²¹ per cm³. Phonon drag and polarons are left out, and whether the crystal can be so doped or so heated isn't calculated.", "The remaining notes are on the crystal's structure and ground state.", "r²SCAN puts Cu's and Ag's filled d levels too high, so such a compound's gap is typically 0.8 to 1.5 eV too narrow, and can close."], "caution": "Some of these results are doubtful; see the notes after them.", "structure": {"cell": {"a": 4.991, "c": 7.614}, "sites": [["Ag", "2a", 0, 0, 0], ["Al", "2b", 0, 0, 0.5], ["Si", "2c", 0, 0.5, 0.25], ["O", "8g", 0.1246, 0.2633, 0.3716]], "relaxed_in": "r²SCAN", "starting_structure": "a calculated one from the Alexandria database"}, "values": {"net_doping_per_cm3": [1e+18, 1e+19, 1e+20, 1e+21], "seebeck_coefficient_microvolt_per_K": {"300 K": [786, 587, 390, 199], "600 K": [838, 640, 442, 242], "900 K": [854, 656, 457, 256]}, "seebeck_coefficient_with_scattering_by_density_of_states_microvolt_per_K": {"300 K": [721, 522, 327, 150], "600 K": [819, 620, 422, 230], "900 K": [862, 664, 466, 270]}, "seebeck_coefficient_by_axis_microvolt_per_K": {"a": {"300 K": [783, 585, 387, 196], "600 K": [836, 637, 439, 240], "900 K": [851, 652, 454, 253]}, "c": {"300 K": [798, 600, 402, 210], "600 K": [851, 653, 454, 255], "900 K": [867, 668, 470, 270]}}, "conductivity_over_relaxation_time_1e18_per_ohm_m_s": {"300 K": [0.0055, 0.055, 0.55, 5.2], "600 K": [0.0041, 0.041, 0.41, 3.9], "900 K": [0.0032, 0.032, 0.32, 3.1]}, "conductivity_over_relaxation_time_by_axis_1e18_per_ohm_m_s": {"a": {"300 K": [0.0069, 0.069, 0.68, 6.5], "600 K": [0.005, 0.05, 0.5, 4.8], "900 K": [0.0039, 0.039, 0.39, 3.7]}, "c": {"300 K": [0.0028, 0.028, 0.28, 2.7], "600 K": [0.0023, 0.023, 0.23, 2.2], "900 K": [0.0019, 0.019, 0.19, 1.8]}}, "fermi_level_below_the_valence_band_top_eV": {"300 K": [-0.17, -0.11, -0.05, 0.02], "600 K": [-0.4, -0.28, -0.16, -0.04], "900 K": [-0.65, -0.47, -0.29, -0.1]}, "conductivity_mass_in_electron_masses": {"300 K": [5.1, 5.1, 5.1, 5.4], "600 K": [6.9, 6.9, 6.9, 7.2], "900 K": [8.8, 8.8, 8.8, 9.2]}, "seebeck_mass_in_electron_masses": {"300 K": [9.6, 9.6, 9.6, 9.5], "600 K": [7.2, 7.2, 7.2, 6.9], "900 K": [5.4, 5.4, 5.4, 5.1]}, "highest_power_factor_over_relaxation_time_1e10_W_per_m_K2_s": {"300 K": 21, "600 K": 23, "900 K": 20}, "doping_at_that_power_factor_per_cm3": {"300 K": 1e+21, "600 K": 1e+21, "900 K": 1e+21}, "seebeck_coefficient_at_that_power_factor_microvolt_per_K": {"300 K": 199, "600 K": 242, "900 K": 256}, "gap_of_these_bands_eV": 3.99}, "ground_state": {"method": "r²SCAN", "program": "dft", "energy_above_hull_meV_per_atom": 30, "magnetic_order": "none"}, "notes_on_the_results": {"notes": ["The holes are so heavy that they may hop rather than move in bands, which the calculation assumes.", "The bands are r²SCAN's, corrected by a fit to HSE06's own levels at 62 k-points. Near the edges the fit misses a point that is left out of it by about 1 meV, on average.", "The bands have a gap of 3.99 eV, against a gap of 2.69 eV in r²SCAN with spin–orbit coupling.", "Within 0.3 eV of their top, the valence bands have maxima at a point near k = (0.09, 0.66, 0) (4 valleys, in one spin–orbit branch) and at the zone-boundary point k = (0.5, 0, 0.5) (2 valleys, in one spin–orbit branch, 0.04 eV lower). Here k is in the reciprocal axes of the conventional cell. Valleys with a barrier of under 15 meV between them count as one. Where the coupling parts the spins, a valley that is named for a point may lie beside it.", "The highest power factor is sought among the dopings of 10¹⁷ to 10²¹ per cm³ that give the coefficient the carriers' own sign, and leave the Fermi level within 0.5 eV of the gap. At 300, 600 and 900 K it is still rising at one of those limits."]}, "run_times": {"this_property": ["r²SCAN+SOC single point with band energies, 3 runs (7 atoms, 5×5×5 k-mesh): from 7 s (bands at 61 k-points) to 9 s (bands at 51 k-points) on 16 vCPUs, summing to 24 s.", "r²SCAN+SOC single point with band energies, 2 runs (7 atoms, 5×5×5 k-mesh): 12 s (bands at 21 k-points) and 12 s (bands at 14 k-points) on 4 vCPUs (AMD EPYC).", "Gaussian-process model of a hybrid's correction to the bands, 3 runs: 1 to 2 s each on 4 vCPUs (Intel Xeon), summing to 5 s.", "HSE06+SOC single point with band energies, 2 runs (7 atoms, 4×4×4 k-mesh, light settings): 48 s (bands at 28 k-points) and 2.1 min (bands at 20 k-points) on 16 vCPUs.", "BoltzTraP2, band interpolation and Boltzmann transport (7 atoms, 10 bands, 156 irreducible k-points): 10 s on 4 vCPUs (Intel Xeon).", "BoltzTraP2, band interpolation and search for valleys (7 atoms, 10 bands, 156 irreducible k-points): 3 s on 4 vCPUs (Intel Xeon).", "Together these used 55 vCPU-minutes."]}}